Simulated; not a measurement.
{"formula": "C3H9SBr", "space_group": "P2_1/m", "property": "orbital make-up of the electronic states", "method": {"name": "r²SCAN+rVV10, with Löwdin's projections of the states", "program": "our DFT code", "known_error": "In our tests on 61 crystals, our DFT code and VASP agreed within 0.05 eV on a centre and 1 point on a share nine times in ten, but another choice of orbitals often changes a share by 10 to 60% of itself, and typically moves a centre by 0.1 eV, or by 0.3 for an early metal's d and 0.7 for a metal's p."}, "notes": ["Our DFT code projects the states on free atoms' orbitals, made orthogonal by Löwdin's method, and our own script averages over energy, so counts and shares are approximate.", "A shell's centre is the mean energy of the middle 80% of its filled states, over all its element's atoms, and its marks are the means around their 10% and 90% points. Its count includes its share of the bonds, so a formally empty shell has one too.", "Energies are from the valence-band top, and states are counted down to −12 eV, or −17 for C 2p, S 3p and Br 4p. A shell may have gaps between its marks, so its centre is a mean and needn't be a level. Weight in a distant band can pull a mark far out, and the centre too.", "The shares of the highest filled and the lowest empty state are means over any states that are degenerate with them. Those within 0.3 eV can differ, since a flatter band nearby can outweigh that state.", "The rest of the states lies in shells that aren't named, such as most elements' outer s, or in no orbital, as between the atoms.", "These states are calculated without spin–orbit coupling, which would split Br 4p.", "The remaining notes are on the crystal's structure and ground state.", "In a crystal of molecules, the gap in r²SCAN+rVV10 was typically 35 to 45% narrower than by G₀W₀ in our tests."], "values": {"filled_shells": {"C 2p": {"electrons_per_atom": 3.4, "centre_eV": null, "lower_mark_eV": null, "upper_mark_eV": -3.7}, "H 1s": {"electrons_per_atom": 0.6, "centre_eV": -5.37, "lower_mark_eV": -8.5, "upper_mark_eV": -3.6}, "S 3p": {"electrons_per_atom": 3.6, "centre_eV": null, "lower_mark_eV": null, "upper_mark_eV": -2.4}, "Br 4p": {"electrons_per_atom": 5.8, "centre_eV": -0.19, "lower_mark_eV": -0.3, "upper_mark_eV": -0.1}}, "shares_within_0.3_eV_of_the_valence_band_top_percent": {"Br 4p": 93, "C 2p": 3, "S 3p": 1, "H 1s": 1, "the rest": 2}, "shares_within_0.3_eV_of_the_conduction_band_bottom_percent": {"S 3p": 34, "C 2p": 21, "H 1s": 11, "Br 4p": 1, "the rest": 33}, "shares_of_the_highest_filled_state_percent": {"Br 4p": 92, "C 2p": 4, "S 3p": 3, "the rest": 1}, "shares_of_the_lowest_empty_state_percent": {"S 3p": 34, "C 2p": 23, "H 1s": 13, "the rest": 31}}, "structure": {"cell": {"a": 5.593, "b": 7.552, "c": 6.85, "beta": 87.28}, "sites": [["C", "2e", 0.2048, 0.25, 0.3694], ["C", "4f", 0.1758, 0.5668, 0.7763], ["H", "2e", 0.0921, 0.25, 0.5037], ["H", "4f", 0.0643, 0.0519, 0.7823], ["H", "4f", 0.3143, 0.1307, 0.3574], ["H", "4f", 0.2572, 0.5874, 0.6301], ["H", "4f", 0.3088, 0.5624, 0.8873], ["S", "2e", 1.0171, 0.25, 0.1648], ["Br", "2e", 0.6499, 0.25, 0.7435]], "relaxed_in": "r²SCAN+rVV10", "starting_structure": "a measured one from the Crystallography Open Database"}, "ground_state": {"method": "r²SCAN+rVV10", "program": "our DFT code", "energy_above_hull_meV_per_atom": 6, "magnetic_order": "none"}, "notes_on_the_results": {"notes": ["Part of C 2p lies far down, among the s bands, which pull its lower mark down to −7.2 eV, and can pull its centre too, which comes out at −5.33 eV, so neither is given as a value.", "Part of S 3p lies far down, among the s bands, which pull its lower mark down to −12.2 eV, and can pull its centre too, which comes out at −5.22 eV, so neither is given as a value.", "The remaining notes are on the crystal's structure and ground state.", "Its volume ends 7% smaller than in the measured structure from which it began. The calculation leaves out thermal and zero-point expansion."]}, "run_times": {"this_property": ["Our DFT code, r²SCAN+rVV10 single point with density of states (28 atoms, 80 k-points, 640-point k-mesh for the density of states): 25 s on 16 vCPUs (AMD EPYC)."]}}